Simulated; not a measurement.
{"formula": "Ta5N6", "space_group": "P6_3/mcm", "property": "surface energy and work function", "of": {"face": "(1 0 -1 0)", "terminations": ["Ta2N2, with Ta2N2 at 1.48 Å beneath it as cut", "TaN2, with Ta2N2 at 1.50 Å beneath it as cut"]}, "method": {"name": "r²SCAN on a slab", "program": "dft", "known_error": "In our r²SCAN tests, work functions were 0.2 eV too low on average and up to 0.7 (37 faces of 16 crystals), and five elements' mean surface energies within 21% of measurement; compounds' are untested."}, "notes": ["The surface stress is rough: in our test on one face of a metal, it went from 0.8 to 1.9 N/m with the mesh and the thickness.", "The cut breaks 25.9 Ta–Ta (2.91 to 3.14 Å) and 22.2 Ta–N (2.13 to 2.19 Å) bonds per nm², for the two new faces together.", "The slab's two sides differ, so its energy and stress are their means, and any pair of numbers is in the order of the terminations.", "The slab is bare and stoichiometric. A learned potential (PET-OMat) chose its cut and starting positions, from which r²SCAN relaxed it, with its middle held. A reconstruction may have been missed, and no other thickness was tried.", "The values leave out spin–orbit coupling."], "structure": {"cell": {"a": 5.185, "c": 10.421}, "sites": [["Ta", "4d", "1/3", "2/3", 0], ["Ta", "6g", 0.3241, 0, 0.25], ["N", "12k", 0.3415, 0, 0.6214]], "relaxed_in": "r²SCAN", "starting_structure": "a measured one from the Crystallography Open Database", "slab": {"atoms": 66, "thickness_A": 13.5, "surface_cell": {"a": 5.19, "b": 10.42, "gamma": 90.0}}}, "values": {"mean_surface_energy_J_per_m2": 2.65, "work_function_eV": [3.93, 4.04], "mean_tensile_surface_stress_averaged_over_directions_N_per_m": 0.7, "outer_atoms_move_out_from_slab_middle_A": [{"Ta": -0.13, "N": 0.07}, {"N": -0.1, "Ta": -0.15}]}, "ground_state": {"method": "r²SCAN", "program": "dft", "energy_above_hull_meV_per_atom": 18, "magnetic_order": "none"}, "notes_on_the_results": {"notes": ["Another cut of this face gives 2.53 J/m²."]}, "run_times": {"this_property": ["The learned potential PET-OMat, first guess at the structure, which DFT may not use (22 atoms): 8 s on 4 vCPUs (AMD EPYC).", "The learned potential PET-OMat, screening and relaxations of candidate slabs, 4 runs: from 34 s (at most 112 atoms, 1 face) to 2.5 min (at most 200 atoms, 3 faces) on 16 vCPUs, summing to 6.2 min.", "r²SCAN relaxation in a fixed cell, 3 runs (66 atoms, cell with vacuum): from 4.9 min (21 k-points, 8 steps) to 6.7 min (28 k-points, 8 steps) on 16 vCPUs (AMD EPYC), summing to 18 min.", "r²SCAN relaxation in a fixed cell (22 atoms, 49 k-points, cell with vacuum, 7 steps): 8 s on one H100 GPU.", "r²SCAN single point, 2 runs: 9 s (66 atoms, 44 k-points, cell with vacuum) and 14 s (22 atoms, 880 k-points) on one H100 GPU.", "r²SCAN single point, 4 runs: from 9 s (22 atoms, 121 k-points, cell with vacuum) to 4.4 min (66 atoms, 66 k-points, cell with vacuum) on 16 vCPUs, summing to 8.6 min.", "r²SCAN single point (22 atoms, 847 k-points): 27 s on 4 vCPUs (AMD EPYC).", "Together these used 8.8 vCPU-hours and 31 s of an H100.", "These runs were for 4 cuts of its faces together."]}}